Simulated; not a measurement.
{"formula": "Bi6HfO8(PO4)2", "space_group": "C2", "property": "point defect", "of": {"defect": "Nb on Hf's site"}, "method": {"name": "r²SCAN supercell at one k-point, searched from several starting structures in PBEsol, relaxed in VASP, given its energies by single points in our DFT code, corrected for its size, and set against HSE06's band edges", "program": "VASP 6.6.1 for the supercells' structures, with our DFT code for their energies, our DFT code for the band edges and the permittivity, and pydefect 0.10.1 for the correction", "known_error": "Twenty donors' levels were 0.15 eV from measured ones on average, but the seven deeper than 0.1 eV were 0.4 off and the worst 1.4; formation energies were 0.5 eV off for Schottky and Frenkel pairs, nearly all in halides, and a like calculation of neutral oxygen vacancies was 0.8 eV off. All those tests but the oxygen vacancies' had VASP's energies for the supercells, and not our DFT code's. The cells weren't relaxed again in our DFT code, which would usually change the energies only slightly. A capture's relaxation and emission peak are more sensitive to that."}, "notes": ["Charges from +1 to −3 were calculated, in a supercell of 75 atoms whose images lie 11.3 Å apart. There, at one mean-value k-point, away from Γ, VASP relaxed 16 defect structures with PBEsol, and then, with r²SCAN, the best at each charge that the defect held. A relaxation stops, often at its first step in the second functional, once it is predicted to gain under 4 meV more in the first or 8 meV in the second, and that gain is counted. One that runs out of steps may have up to 50 meV left. The size correction (after Kumagai and Oba) uses a static permittivity of 19 to 47 by axis.", "The remaining notes are on the crystal's structure and ground state.", "With spin–orbit coupling a gap in r²SCAN is usually too narrow, so it needn't be nearer the real one than the gap without."], "caution": "Some of these results are doubtful; see the notes after them.", "values": {"host_band_gap_eV": 4.11, "stable_charges": [1, 0, -3], "further_charges_may_be_stable": true, "transition_levels": [{"charges": "+1/0", "above_valence_band_eV": 3.49, "below_conduction_band_eV": 0.63}, {"charges": "0/-3", "above_valence_band_eV": 3.99, "below_conduction_band_eV": 0.12}], "formation_energy_with_fermi_level_at_valence_band_top_eV": {"+1": -2.53, "0": 0.95, "-1": 4.97, "-2": 9.03, "-3": 12.94}, "formation_energy_with_fermi_level_in_mid_gap_eV": -0.47, "growth_for_these_energies": {"favours_the_defect": "most", "chemical_potentials_from_elements_at_0_K_eV": {"Nb": -5.07, "Hf": -7.37}, "in_equilibrium_with": ["elemental Bi", "solid Bi₃O₃(PO₄) (structure by analogy)", "solid BiNbO₄ from the Materials Project", "solid BiPO₄ from the Materials Project"]}, "unpaired_electrons": {"+1": 0, "0": 1, "-3": 0}, "capture_of_a_carrier": {"charge_before": 0, "captures": "hole", "zero_phonon_line_eV": 3.49, "relaxation_energy_eV": null, "mean_phonon_energy_meV": null, "huang_rhys_factor": null, "classical_barrier_to_nonradiative_capture_eV": null, "emission_peak_if_radiative_eV": null, "emission_width_at_300_K_eV": null}}, "structure": {"cell": {"a": 15.581, "b": 5.458, "c": 11.429, "beta": 132.78}, "sites": [["Bi", "4c", 0.0089, 0, 0.3503], ["Bi", "4c", 0.1654, 0.4974, 0.6786], ["Bi", "4c", 0.1799, 0.5556, 0.0174], ["Hf", "2a", 0, 0.9827, 0], ["P", "4c", 0.1326, 0.4794, 0.2774], ["O", "2b", 0, 0.2493, 0.5], ["O", "2b", 0, 0.7638, 0.5], ["O", "4c", 0.0507, 0.6972, 0.166], ["O", "4c", 0.0683, 0.2427, 0.172], ["O", "4c", 0.1383, 0.4644, 0.4144], ["O", "4c", 0.1465, 0.7367, 0.8189], ["O", "4c", 0.1474, 0.2304, 0.8142], ["O", "4c", 0.1529, 0.9294, 0.058], ["O", "4c", 0.2486, 0.5017, 0.318]], "relaxed_in": "r²SCAN", "starting_structure": "a guess, made by putting other elements into another crystal's structure, and relaxing or resizing it with learned potentials"}, "ground_state": {"method": "r²SCAN", "program": "our DFT code", "energy_above_hull_meV_per_atom": 0, "magnetic_order": "none"}, "notes_on_the_results": {"notes": ["Aligned by the mean electrostatic potential, HSE06's valence-band top lies 0.53 eV below r²SCAN's, and its conduction-band bottom 0.22 eV above r²SCAN's, whose gap is 3.36 eV with the supercell's settings. These values leave out spin–orbit coupling, which narrows the ground state's gap by 0.35 eV. Unless it is said below, a deep level stays put while those edges move, so its depth changes by that edge's shift.", "The formation energies and levels are from single points in our DFT code with r²SCAN, at the same k-point, on the structures that VASP relaxed: the perfect cell's and the defect's at charges of +1, 0, −1, −2 and −3. The elements' energies are our DFT code's too, as the chemical potentials are. The structures, the spins, the orbitals that decide which states count and the relaxation that follows a capture are VASP's. So are r²SCAN's own gap and band edges above, and the energy by which the perfect crystal traps a carrier, which therefore compares only roughly with the energies here.", "The level (0/−3) takes more than one electron at once, but there the charge −1 lies 0.02 eV higher and −2 lies 0.09 eV higher, so near that a negative U isn't shown.", "At a charge of +1, it has 6 O at 1.92 to 2.12 Å, where Hf had 6 O at 2.01 to 2.15 Å. At a charge of 0, with one unpaired electron and 87% of the atoms' spin on one Nb, it has 6 O at 1.95 to 2.22 Å, where Hf had 6 O at 2.01 to 2.15 Å. At a charge of −3, it has 5 O at 1.95 to 2.19 Å, where Hf had 6 O at 2.01 to 2.15 Å (of which 1 O is now 2.86 Å away), and lies 0.4 Å off the site, and one Bi atom has moved 0.9 Å towards the defect's site.", "At a charge of −1 it or the atoms near it can rearrange, but the best such structure that was found misses being stable by 0.02 eV where it comes nearest: it has 6 O at 1.93 to 2.35 Å, where Hf had 6 O at 2.01 to 2.15 Å, and one O atom has moved 0.8 Å off its site.", "At a charge of 0 the defect can capture a hole from the valence-band top, which frees 3.49 eV. The energy that the atoms then give to phonons is too sensitive to the small forces that were left on the initial structure, so it isn't given, and nor is what follows from it. Any error in HSE06's gap passes into these energies. Transitions within Nb's own d or f shells weren't calculated. The hole is taken from its band's edge, though by this method it first traps itself in this crystal, by 0.53 eV, which would lower the zero-phonon line by as much.", "Where Nb has a partly filled d or f shell, its levels are less sure, since r²SCAN misplaces such a shell. That near the conduction-band bottom, and at so high a charge, (0/−3) may not lie in the gap at all, given the error of the correction for the cell's size.", "O₂ is taken as no richer than at 1000 K and 1 bar, and all else is at 0 K. With the Fermi level less than 2.53 eV above the valence-band top its energy is below zero, so it would form until it had pushed the Fermi level back.", "The level (0/−3) lies inside r²SCAN's own conduction band, and would leave the gap if it moved with that edge to HSE06's. Each charge's spin was chosen at a k-point that splits degenerate levels, and in PBEsol unless another came close there, so a higher one may be the true one. Only the nearest neighbours are listed, so longer bonds may be left out. In such a compound of Bi, HSE06's gap may be too wide as well as too narrow, and the levels' depths err with it. The edges' error also passes into the formation energies of charged states, and of those with a shallow or localised carrier.", "The remaining notes are on the crystal's structure and ground state.", "Without spin–orbit coupling, a wide gap in r²SCAN of an oxide of Bi is typically within about 10% of the measured edge of absorption."]}, "run_times": {"this_property": ["Our DFT code, r²SCAN single point, 7 runs: from 18 s (25 atoms, 24 k-points) to 78 s (75 atoms, 1 k-point, charged cell) on 4 vCPUs, summing to 6.3 min.", "Our DFT code, HSE06 single point with band energies (25 atoms, 24 k-points, bands at 1 k-point): 2.7 min on 16 vCPUs (AMD EPYC).", "Our DFT code, r²SCAN single point with band energies (25 atoms, 72 k-points, bands at 4 k-points): 15 s on 16 vCPUs (AMD EPYC).", "Our DFT code, r²SCAN DFPT Γ-point phonons, permittivity and Born charges with their ground state (25 atoms, 24 k-points, further k-points of its own for the field's response): 1.8 min on 16 vCPUs (AMD EPYC).", "Our DFT code, r²SCAN DFPT Γ-point phonons with their ground state (25 atoms, 120 k-points): 4.3 min on 16 vCPUs (AMD EPYC).", "pydefect, finite-size charge corrections, 19 runs: 2 to 3 s each on 4 vCPUs, summing to 45 s.", "Its runs, timed or not, include those on the perfect crystal, and any on an element, but not those behind its hull of competing phases."]}}